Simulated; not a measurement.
{"series": "A free film of rutile (P4₂/mnm) SnO2 with (110) faces, at its crystal's own lattice, bare", "what_changes": "the thickness", "about": "These values are gathered from the members' own records, and the series may have further members that aren't given here. A pair of members is compared in the methods that have both. The methods disagree on it if two put it in opposite orders, each by more than any stated margin, and it's otherwise too close to tell if one is within that margin. Signs are counted likewise. A percentage is null where the mean size is within the margin. Agreement between methods doesn't show that they're right.", "quantities": [{"quantity": "the mean surface energy of its two faces, in J/m²", "methods_and_checks": ["Single points, in VASP unless another code is named, on r²SCAN+rVV10 structures that the learned potential PET-MAD searched, at 0 K with static nuclei. One-shot HSE06 is HSE06's energy and levels on r²SCAN+rVV10's orbitals, without self-consistency. r²SCAN+rVV10's bare surface energies, as means over Wulff shapes, against 17 measured on oxides, nearly all by calorimetry on powders: 28% off on average (our mark is 25%), and 7 are too large in size; the changes between them are 79% off (mark 50%), and 37 of 49 go the right way. This missed our marks. The measurements disagree too: monoclinic ZrO2 has 3.45 J/m² by its heat of solution (Radha et al., 2009), and 1.93 by that of adsorbing water (Drazin and Castro, 2015). r²SCAN+rVV10's shifts of the outer atoms, against 18 from diffraction on TiO2, Al2O3, MgO and ZnO: 64% off on average (our mark is 40%), and 12 are too large in size; 16 of 18 have the right sign. This missed our marks. A search with twice the effort, from another seed, found a lower form, by over 0.02 J/m², in 0 of 40 bare films that keep their phase. The largest gain was 0.00 J/m², or 0% of their mean surface energy. The records give the forms so found, but a film with no such start may have missed as much."], "members": [{"member": "2 layers", "r²SCAN+rVV10": 1.389, "r²SCAN": 1.183, "PBEsol": 1.023, "LDA": 1.242, "one-shot HSE06": 1.087, "HSE06": 1.073}, {"member": "3 layers", "r²SCAN+rVV10": 1.59, "r²SCAN": 1.381, "PBEsol": 1.209, "LDA": 1.409, "one-shot HSE06": 1.295}, {"member": "4 layers", "r²SCAN+rVV10": 1.516, "r²SCAN": 1.304, "PBEsol": 1.137, "LDA": 1.346, "one-shot HSE06": 1.215}, {"member": "5 layers", "r²SCAN+rVV10": 1.559, "r²SCAN": 1.347, "PBEsol": 1.177, "LDA": 1.381, "one-shot HSE06": 1.259}, {"member": "8 layers", "r²SCAN+rVV10": 1.542, "r²SCAN": 1.329, "PBEsol": 1.16, "LDA": 1.367, "one-shot HSE06": 1.242}], "agreement": {"margin": 0.02, "all methods": {"on_each_member's_sign": {"agree": 5, "disagree": 0}, "on_each_pair's_order": {"agree": 9, "disagree": 0, "too_close_to_tell": 1}}, "r²SCAN against r²SCAN+rVV10": {"on_each_member's_sign": {"agree": 5, "disagree": 0}, "on_each_pair's_order": {"agree": 9, "disagree": 0, "too_close_to_tell": 1}, "mean_difference": -0.21, "mean_absolute_difference_as_percent_of_the_mean_size": 13.8, "mean_absolute_difference_in_changes_between_members_as_percent_of_their_mean_size": 3.8}, "PBEsol against r²SCAN+rVV10": {"on_each_member's_sign": {"agree": 5, "disagree": 0}, "on_each_pair's_order": {"agree": 9, "disagree": 0, "too_close_to_tell": 1}, "mean_difference": -0.378, "mean_absolute_difference_as_percent_of_the_mean_size": 24.9, "mean_absolute_difference_in_changes_between_members_as_percent_of_their_mean_size": 7.9}, "LDA against r²SCAN+rVV10": {"on_each_member's_sign": {"agree": 5, "disagree": 0}, "on_each_pair's_order": {"agree": 9, "disagree": 0, "too_close_to_tell": 1}, "mean_difference": -0.17, "mean_absolute_difference_as_percent_of_the_mean_size": 11.2, "mean_absolute_difference_in_changes_between_members_as_percent_of_their_mean_size": 17.1}, "one-shot HSE06 against r²SCAN+rVV10": {"on_each_member's_sign": {"agree": 5, "disagree": 0}, "on_each_pair's_order": {"agree": 9, "disagree": 0, "too_close_to_tell": 1}, "mean_difference": -0.3, "mean_absolute_difference_as_percent_of_the_mean_size": 19.7, "mean_absolute_difference_in_changes_between_members_as_percent_of_their_mean_size": 3.4}}}, {"quantity": "the film's energy over the compound's usual crystal, in meV per cation", "methods_and_checks": ["Single points, in VASP unless another code is named, on r²SCAN+rVV10 structures that the learned potential PET-MAD searched, at 0 K with static nuclei. One-shot HSE06 is HSE06's energy and levels on r²SCAN+rVV10's orbitals, without self-consistency. r²SCAN+rVV10's bare surface energies, as means over Wulff shapes, against 17 measured on oxides, nearly all by calorimetry on powders: 28% off on average (our mark is 25%), and 7 are too large in size; the changes between them are 79% off (mark 50%), and 37 of 49 go the right way. This missed our marks. The measurements disagree too: monoclinic ZrO2 has 3.45 J/m² by its heat of solution (Radha et al., 2009), and 1.93 by that of adsorbing water (Drazin and Castro, 2015). r²SCAN+rVV10's shifts of the outer atoms, against 18 from diffraction on TiO2, Al2O3, MgO and ZnO: 64% off on average (our mark is 40%), and 12 are too large in size; 16 of 18 have the right sign. This missed our marks. A search with twice the effort, from another seed, found a lower form, by over 0.02 J/m², in 0 of 40 bare films that keep their phase. The largest gain was 0.00 J/m², or 0% of their mean surface energy. The records give the forms so found, but a film with no such start may have missed as much."], "members": [{"member": "2 layers", "r²SCAN+rVV10": 931.5, "r²SCAN": 793.5, "PBEsol": 685.8, "LDA": 833.0, "one-shot HSE06": 728.9, "HSE06": 719.4}, {"member": "3 layers", "r²SCAN+rVV10": 710.8, "r²SCAN": 617.5, "PBEsol": 540.7, "LDA": 630.1, "one-shot HSE06": 579.1}, {"member": "4 layers", "r²SCAN+rVV10": 508.3, "r²SCAN": 437.2, "PBEsol": 381.1, "LDA": 451.4, "one-shot HSE06": 407.6}, {"member": "5 layers", "r²SCAN+rVV10": 418.3, "r²SCAN": 361.2, "PBEsol": 315.7, "LDA": 370.5, "one-shot HSE06": 337.7}, {"member": "8 layers", "r²SCAN+rVV10": 258.6, "r²SCAN": 222.8, "PBEsol": 194.5, "LDA": 229.2, "one-shot HSE06": 208.3}], "agreement": {"margin": 3.0, "all methods": {"on_each_member's_sign": {"agree": 5, "disagree": 0}, "on_each_pair's_order": {"agree": 10, "disagree": 0}}, "r²SCAN against r²SCAN+rVV10": {"on_each_member's_sign": {"agree": 5, "disagree": 0}, "on_each_pair's_order": {"agree": 10, "disagree": 0}, "mean_difference": -79.1, "mean_absolute_difference_as_percent_of_the_mean_size": 14.0, "mean_absolute_difference_in_changes_between_members_as_percent_of_their_mean_size": 14.7}, "PBEsol against r²SCAN+rVV10": {"on_each_member's_sign": {"agree": 5, "disagree": 0}, "on_each_pair's_order": {"agree": 10, "disagree": 0}, "mean_difference": -142.0, "mean_absolute_difference_as_percent_of_the_mean_size": 25.1, "mean_absolute_difference_in_changes_between_members_as_percent_of_their_mean_size": 26.3}, "LDA against r²SCAN+rVV10": {"on_each_member's_sign": {"agree": 5, "disagree": 0}, "on_each_pair's_order": {"agree": 10, "disagree": 0}, "mean_difference": -62.7, "mean_absolute_difference_as_percent_of_the_mean_size": 11.1, "mean_absolute_difference_in_changes_between_members_as_percent_of_their_mean_size": 10.4}, "one-shot HSE06 against r²SCAN+rVV10": {"on_each_member's_sign": {"agree": 5, "disagree": 0}, "on_each_pair's_order": {"agree": 10, "disagree": 0}, "mean_difference": -113.0, "mean_absolute_difference_as_percent_of_the_mean_size": 20.0, "mean_absolute_difference_in_changes_between_members_as_percent_of_their_mean_size": 21.7}}}, {"quantity": "the film's gap, in eV", "methods_and_checks": ["Single points, in VASP unless another code is named, on r²SCAN+rVV10 structures that the learned potential PET-MAD searched, at 0 K with static nuclei. One-shot HSE06 is HSE06's energy and levels on r²SCAN+rVV10's orbitals, without self-consistency. The crystals' ionisation energies in HSE06, one-shot or self-consistent, against 9 from photoemission on oxides and GaN: 7% off on average (our mark is 10%), and 3 are too large in size; the changes between them are 71% off (mark 50%), and 24 of 27 go the right way. This missed our marks. A search with twice the effort, from another seed, found a lower form, by over 0.02 J/m², in 0 of 40 bare films that keep their phase. The largest gain was 0.00 J/m², or 0% of their mean surface energy. The records give the forms so found, but a film with no such start may have missed as much. One-shot gaps are wider than self-consistent ones by 10% in TiO2, 32% in CeO2, and within 5% of them in our other compounds that had both."], "members": [{"member": "2 layers", "r²SCAN+rVV10": 1.72, "one-shot HSE06": 2.74, "HSE06": 2.73}, {"member": "3 layers", "r²SCAN+rVV10": 1.3, "one-shot HSE06": 2.29}, {"member": "4 layers", "r²SCAN+rVV10": 1.41, "one-shot HSE06": 2.44}, {"member": "5 layers", "r²SCAN+rVV10": 1.32, "one-shot HSE06": 2.36}, {"member": "8 layers", "r²SCAN+rVV10": 1.31, "one-shot HSE06": 2.36}], "agreement": {"margin": 0.05, "all methods": {"on_each_member's_sign": {"agree": 5, "disagree": 0}, "on_each_pair's_order": {"agree": 7, "disagree": 0, "too_close_to_tell": 3}}, "one-shot HSE06 against r²SCAN+rVV10": {"on_each_member's_sign": {"agree": 5, "disagree": 0}, "on_each_pair's_order": {"agree": 7, "disagree": 0, "too_close_to_tell": 3}, "mean_difference": 1.03, "mean_absolute_difference_as_percent_of_the_mean_size": 72.7, "mean_absolute_difference_in_changes_between_members_as_percent_of_their_mean_size": 14.9}}}, {"quantity": "the crystal's ionisation energy through the film's faces, as their mean, in eV", "methods_and_checks": ["Single points, in VASP unless another code is named, on r²SCAN+rVV10 structures that the learned potential PET-MAD searched, at 0 K with static nuclei. One-shot HSE06 is HSE06's energy and levels on r²SCAN+rVV10's orbitals, without self-consistency. The crystals' ionisation energies in HSE06, one-shot or self-consistent, against 9 from photoemission on oxides and GaN: 7% off on average (our mark is 10%), and 3 are too large in size; the changes between them are 71% off (mark 50%), and 24 of 27 go the right way. This missed our marks. A search with twice the effort, from another seed, found a lower form, by over 0.02 J/m², in 0 of 40 bare films that keep their phase. The largest gain was 0.00 J/m², or 0% of their mean surface energy. The records give the forms so found, but a film with no such start may have missed as much. One-shot gaps are wider than self-consistent ones by 10% in TiO2, 32% in CeO2, and within 5% of them in our other compounds that had both."], "members": [{"member": "2 layers", "r²SCAN+rVV10": 8.34, "one-shot HSE06": 9.2, "HSE06": 9.22}, {"member": "3 layers", "r²SCAN+rVV10": 8.19, "one-shot HSE06": 9.06}, {"member": "4 layers", "r²SCAN+rVV10": 8.32, "one-shot HSE06": 9.19}, {"member": "5 layers", "r²SCAN+rVV10": 8.2, "one-shot HSE06": 9.07}, {"member": "8 layers", "r²SCAN+rVV10": 8.28, "one-shot HSE06": 9.15}], "agreement": {"margin": 0.05, "all methods": {"on_each_member's_sign": {"agree": 5, "disagree": 0}, "on_each_pair's_order": {"agree": 6, "disagree": 0, "too_close_to_tell": 4}}, "one-shot HSE06 against r²SCAN+rVV10": {"on_each_member's_sign": {"agree": 5, "disagree": 0}, "on_each_pair's_order": {"agree": 6, "disagree": 0, "too_close_to_tell": 4}, "mean_difference": 0.868, "mean_absolute_difference_as_percent_of_the_mean_size": 10.5, "mean_absolute_difference_in_changes_between_members_as_percent_of_their_mean_size": 4.8}}}, {"quantity": "the mean surface stress, in N/m", "methods_and_checks": ["Single points, in VASP unless another code is named, on r²SCAN+rVV10 structures that the learned potential PET-MAD searched, at 0 K with static nuclei. One-shot HSE06 is HSE06's energy and levels on r²SCAN+rVV10's orbitals, without self-consistency. It hasn't been checked against measurements. A search with twice the effort, from another seed, found a lower form, by over 0.02 J/m², in 0 of 40 bare films that keep their phase. The largest gain was 0.00 J/m², or 0% of their mean surface energy. The records give the forms so found, but a film with no such start may have missed as much."], "members": [{"member": "2 layers", "r²SCAN+rVV10": 1.82}, {"member": "3 layers", "r²SCAN+rVV10": 0.56}, {"member": "4 layers", "r²SCAN+rVV10": 1.15}, {"member": "5 layers", "r²SCAN+rVV10": 0.75}, {"member": "8 layers", "r²SCAN+rVV10": 1.12}]}]}